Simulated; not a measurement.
{"material": "amorphous SiO₂/largely crystalline HfO₂ with an oxide layer of 75% B and 25% Nb", "family": "dipole layers between amorphous silica and largely crystalline hafnia", "design": {"dopant": "Nb", "codopant": "B", "share": 75}, "added_cations_1e14_per_cm2": {"B": 5.44, "Nb": 1.81}, "method": "Learned potentials made this structure. NEP89 quenched the two films, and PET-MAD relaxed them, and then, with every mass set to 25 u, melted the middle of the stack at 5000 K, held it at 3200 K for 4.5 ps, cooled it to 1400 K in 9 ps and then to 100 K, and relaxed it. r²SCAN at 500 eV (PAW, Γ point, dipole correction) then relaxed it for up to 12 steps, towards 0.12 eV/Å. Atoms tagged 0 stayed where the potentials put them, and those tagged 2 moved as one body. The undoped stacks' and crystalline oxides' values were calculated beforehand in the DFT code, with the same PAW files. A threshold shift is the vacuum step of a blank, which is the same stack with a layer of HfO₂, less this stack's.", "check_against_measurements": "This method missed its check: for six elements, differences between mean shifts were 0.32 V off, where 0.25 was allowed and predicting no change gives 0.44. That supports a large change's direction, and not its size. The other quantities are unchecked. No measured shift was compared for B. No measured shift was compared for Nb.", "limits": "There is no silicon channel, gate metal or fixed charge, and the layer was put at the interface by hand. The potentials have no explicit long-range electrostatics. PET-MAD's energies favour large dipoles more than r²SCAN's do, so it probably exaggerates differences between layers. The slab's free faces can set its gap. The melt's height is fixed by an assumed volume for each oxide, which the added thickness mostly repeats.", "note": "This is one small glass. Its step scatters from glass to glass by 0.6 to 1.2 V, depending on the layer, so only the mean of many is a prediction. A state's shares are as the DFT code divides it among the atoms, and another division would give other shares.", "zero_of_the_shifts": "The blank only adds HfO₂ to HfO₂, which should shift nothing, yet its vacuum step lies 0.26 ± 0.05 V from that of the stack with no layer, for an unknown cause. So the zero of these shifts is unsure by about that much, and those from the blank were mostly more negative than the measured ones. This layer's mean shift is negative from the blank and positive from the stack with no layer, so the calculation doesn't show which way it moves a threshold.", "threshold_shift_of_all_cells_V": {"mean": -0.099, "standard_error": 0.079, "cells": 126, "mean_from_the_stack_with_no_layer": 0.168}, "r2SCAN": {"vacuum_step_hafnia_less_silica_eV": -3.342, "slab_gap_eV": 2.234, "highest_filled_state_shares": {"O": 0.96, "Si": 0.04, "Hf": 0.0, "B": 0.0, "Nb": 0.0}, "lowest_empty_state_shares": {"O": 0.33, "Si": 0.01, "Hf": 0.08, "B": 0.01, "Nb": 0.57}, "threshold_shift_V": 1.771, "largest_force_left_eV_per_angstrom": 0.113, "dopants": {"B": {"effective_coordination_number": 2.79, "oxygen_bond_angstrom": 1.347, "share_of_its_oxygens_on_Si": 0.47, "share_of_its_oxygens_on_Hf": 0.29}, "Nb": {"effective_coordination_number": 4.81, "oxygen_bond_angstrom": 1.936, "share_of_its_oxygens_on_Si": 0.18, "share_of_its_oxygens_on_Hf": 0.55}}, "Si_O_Si_bridges": 42, "oxygens_on_one_Si": 13, "O_O_bonds": 0}, "structure_from_the_learned_potentials": {"cell_angstrom": [10.5, 10.5, 29.0], "elements": "O Si Si O O Si Si O O Si O O O O O O Si Si O O O O O Si O O O O O Si O O Si Si Si O O O O O Si O Si O O Si O Si O O O O O O Si Si Si O Si O Si O O O O O Si Si Si O O O O O O O Hf O O Hf Hf O Hf O Hf O O Hf O O O Hf O O Hf O Hf O O Hf O O O O Hf O O O Hf Hf O O O Hf O Hf O Hf O O O Hf O Hf O Hf O O O Hf O O Hf O O Hf O Hf O O O Hf O O O O O O B B O O O O B O O O B Nb B O O O B Nb", "tags": "0111011010010010000011001111000001011000110100110100011000110100110110001221211212112121121222211112112222122112222121112112211212111221221121221111111111111111111111", "positions_angstrom": [[3.617, 1.126, 7.31], [10.222, 4.06, 13.825], [8.976, 1.435, 13.036], [8.441, 1.43, 10.149], [2.63, 7.328, 5.483], [0.24, 7.964, 17.132], [1.587, 1.275, 10.564], [6.095, 4.151, 5.72], [0.29, 6.346, 17.035], [1.507, 3.139, 6.106], [9.418, 0.23, 5.937], [1.547, 8.137, 9.74], [2.141, 4.634, 5.867], [0.182, 6.115, 5.929], [6.316, 2.945, 10.078], [10.441, 2.784, 5.774], [6.279, 2.517, 5.911], [1.749, 6.162, 6.259], [7.219, 9.412, 6.789], [8.988, 1.961, 7.86], [1.892, 0.03, 11.532], [8.893, 4.926, 13.526], [2.459, 2.173, 5.209], [8.832, 9.543, 6.89], [0.173, 4.229, 15.39], [3.19, 6.061, 15.832], [0.357, 8.426, 12.048], [2.195, 6.562, 11.536], [9.32, 8.074, 6.494], [2.61, 7.685, 8.579], [4.846, 8.746, 6.25], [6.202, 2.205, 7.51], [6.778, 5.261, 6.711], [0.71, 9.924, 12.444], [9.443, 6.507, 6.865], [0.458, 0.98, 9.476], [6.535, 3.728, 17.963], [1.699, 2.822, 7.701], [9.465, 6.393, 8.497], [7.808, 2.2, 5.459], [3.442, 5.528, 11.619], [7.209, 6.548, 10.077], [3.26, 8.761, 6.027], [8.618, 4.271, 10.22], [5.09, 1.649, 5.194], [9.194, 1.832, 6.235], [2.943, 1.617, 9.792], [0.868, 7.317, 10.98], [9.324, 9.931, 8.388], [10.013, 6.406, 10.84], [3.969, 6.852, 8.893], [2.619, 8.9, 7.504], [6.53, 4.688, 8.211], [9.917, 0.397, 12.233], [7.855, 2.88, 10.632], [3.077, 2.262, 8.337], [6.088, 8.315, 7.156], [6.265, 6.781, 6.666], [8.719, 5.925, 9.908], [1.034, 2.506, 11.469], [3.602, 1.123, 5.679], [8.071, 2.539, 12.246], [8.343, 5.433, 6.366], [1.749, 6.509, 7.867], [5.132, 7.666, 13.659], [8.157, 0.448, 13.994], [5.746, 3.326, 8.588], [9.435, 0.918, 9.002], [5.524, 7.106, 9.876], [5.972, 8.356, 8.789], [3.092, 10.142, 5.176], [4.138, 3.494, 8.437], [1.333, 4.261, 18.034], [0.236, 7.949, 21.8], [0.285, 9.7, 23.755], [2.259, 2.635, 16.142], [1.651, 9.698, 22.28], [5.748, 6.627, 16.208], [1.496, 6.255, 20.054], [6.9, 2.692, 22.298], [2.41, 8.179, 19.685], [5.488, 0.946, 21.81], [2.501, 5.941, 17.569], [6.727, 9.654, 19.985], [9.492, 4.443, 23.39], [1.571, 2.736, 20.136], [8.344, 9.696, 23.82], [8.16, 2.564, 18.747], [6.551, 5.306, 13.845], [8.011, 4.442, 22.012], [4.187, 2.54, 19.921], [6.9, 6.193, 22.298], [3.086, 9.696, 23.814], [8.346, 6.196, 23.82], [1.651, 2.698, 22.277], [0.131, 0.425, 15.763], [5.424, 4.25, 19.628], [4.839, 5.838, 10.868], [8.105, 6.64, 16.588], [6.903, 9.694, 22.294], [1.416, 9.84, 20.157], [6.397, 1.278, 15.292], [5.53, 2.692, 23.771], [5.484, 4.441, 21.812], [1.65, 6.198, 22.28], [2.766, 7.949, 21.996], [0.357, 8.569, 15.642], [8.014, 7.944, 22.007], [9.49, 7.945, 23.39], [2.765, 2.715, 18.348], [6.33, 6.079, 20.098], [5.486, 7.937, 21.811], [8.344, 2.692, 23.824], [9.492, 0.945, 23.389], [5.53, 6.19, 23.771], [5.646, 2.536, 16.538], [0.234, 4.447, 21.799], [5.244, 0.826, 19.57], [9.019, 4.762, 18.738], [1.127, 1.448, 17.962], [0.287, 2.698, 23.756], [5.583, 7.91, 19.624], [6.709, 2.672, 20.227], [4.233, 4.446, 23.392], [5.529, 9.694, 23.761], [0.23, 4.456, 19.721], [3.898, 7.012, 18.914], [2.768, 0.946, 21.994], [9.618, 2.739, 20.098], [4.233, 7.945, 23.392], [3.878, 4.478, 18.268], [9.383, 2.786, 17.097], [0.291, 1.022, 19.727], [2.764, 4.45, 21.996], [0.286, 6.196, 23.757], [9.191, 4.981, 16.727], [0.239, 0.952, 21.798], [4.234, 0.945, 23.391], [6.722, 1.063, 18.124], [4.129, 9.512, 19.65], [8.017, 0.944, 22.004], [7.924, 9.71, 18.021], [3.087, 2.697, 23.807], [3.087, 6.199, 23.812], [5.396, 8.231, 11.212], [9.048, 0.634, 18.921], [3.806, 5.381, 13.199], [2.736, 4.096, 11.249], [1.588, 3.683, 11.841], [7.701, 4.771, 14.269], [7.806, 4.121, 15.472], [0.929, 4.395, 12.823], [6.669, 8.013, 17.894], [1.241, 9.958, 13.963], [7.423, 0.404, 15.145], [4.835, 3.911, 15.424], [4.282, 1.512, 17.656], [7.78, 10.016, 16.112], [5.278, 7.926, 12.45], [0.512, 2.228, 16.145], [0.575, 9.801, 15.126], [1.766, 8.078, 17.814], [9.635, 8.653, 18.048], [9.982, 2.404, 13.971], [6.843, 7.047, 16.823], [4.827, 5.661, 14.73]]}, "structure_after_r2SCAN": {"cell_angstrom": [10.5, 10.5, 29.0], "elements": "O Si Si O O Si Si O O Si O O O O O O Si Si O O O O O Si O O O O O Si O O Si Si Si O O O O O Si O Si O O Si O Si O O O O O O Si Si Si O Si O Si O O O O O Si Si Si O O O O O O O Hf O O Hf Hf O Hf O Hf O O Hf O O O Hf O O Hf O Hf O O Hf O O O O Hf O O O Hf Hf O O O Hf O Hf O Hf O O O Hf O Hf O Hf O O O Hf O O Hf O O Hf O Hf O O O Hf O O O O O O B B O O O O B O O O B Nb B O O O B Nb", "tags": "0111011010010010000011001111000001011000110100110100011000110100110110001221211212112121121222211112112222122112222121112112211212111221221121221111111111111111111111", "positions_angstrom": [[3.617, 1.126, 7.31], [10.083, 4.323, 13.966], [8.896, 1.68, 13.183], [8.456, 1.505, 10.182], [2.63, 7.328, 5.483], [0.149, 8.433, 17.414], [1.52, 1.45, 10.606], [6.095, 4.151, 5.72], [0.23, 6.817, 17.277], [1.507, 3.139, 6.106], [9.418, 0.23, 5.937], [1.571, 8.161, 9.757], [2.141, 4.634, 5.867], [0.182, 6.115, 5.929], [6.316, 2.985, 10.088], [10.441, 2.784, 5.774], [6.279, 2.517, 5.911], [1.749, 6.162, 6.259], [7.219, 9.412, 6.789], [8.988, 1.961, 7.86], [1.826, 0.306, 11.7], [8.742, 5.191, 13.733], [2.459, 2.173, 5.209], [8.832, 9.543, 6.89], [0.068, 4.598, 15.524], [3.134, 6.594, 16.069], [0.284, 8.674, 12.004], [2.075, 6.752, 11.744], [9.32, 8.074, 6.494], [2.61, 7.685, 8.579], [4.846, 8.746, 6.25], [6.202, 2.205, 7.51], [6.778, 5.261, 6.711], [0.63, 10.132, 12.539], [9.443, 6.507, 6.865], [0.42, 0.982, 9.554], [6.557, 4.296, 18.26], [1.699, 2.822, 7.701], [9.465, 6.393, 8.497], [7.808, 2.2, 5.459], [3.343, 5.742, 11.82], [7.154, 6.564, 10.107], [3.26, 8.761, 6.027], [8.622, 4.348, 10.242], [5.09, 1.649, 5.194], [9.194, 1.832, 6.235], [2.892, 1.704, 9.827], [0.803, 7.482, 11.022], [9.324, 9.931, 8.388], [9.944, 6.573, 10.868], [3.969, 6.852, 8.893], [2.619, 8.9, 7.504], [6.53, 4.688, 8.211], [9.837, 0.61, 12.443], [7.856, 2.954, 10.639], [3.077, 2.262, 8.337], [6.088, 8.315, 7.156], [6.265, 6.781, 6.666], [8.693, 5.993, 9.913], [0.918, 2.742, 11.404], [3.602, 1.123, 5.679], [8.031, 2.704, 12.275], [8.343, 5.433, 6.366], [1.749, 6.509, 7.867], [4.987, 8.0, 13.643], [8.043, 0.769, 14.192], [5.746, 3.326, 8.588], [9.41, 0.927, 9.018], [5.493, 7.175, 9.905], [5.972, 8.356, 8.789], [3.092, 10.142, 5.176], [4.138, 3.494, 8.437], [1.343, 4.825, 18.308], [0.2, 8.53, 22.08], [0.249, 10.281, 24.035], [2.245, 3.192, 16.406], [1.615, 10.28, 22.56], [5.692, 7.288, 16.3], [1.473, 6.824, 20.348], [6.864, 3.273, 22.578], [2.377, 8.751, 19.942], [5.452, 1.528, 22.09], [2.487, 6.505, 17.816], [6.712, 10.209, 20.254], [9.455, 5.024, 23.67], [1.572, 3.323, 20.409], [8.307, 10.277, 24.1], [8.178, 3.093, 19.03], [6.456, 5.722, 14.1], [7.975, 5.023, 22.292], [4.179, 3.114, 20.189], [6.863, 6.774, 22.578], [3.05, 10.278, 24.094], [8.309, 6.777, 24.1], [1.614, 3.279, 22.557], [0.415, 0.878, 15.906], [5.429, 4.821, 19.885], [4.725, 6.06, 11.052], [8.013, 7.062, 16.856], [6.867, 10.275, 22.574], [1.399, 10.411, 20.44], [6.406, 1.767, 15.553], [5.493, 3.273, 24.051], [5.448, 5.023, 22.092], [1.613, 6.78, 22.56], [2.73, 8.53, 22.276], [0.203, 9.035, 15.933], [7.978, 8.525, 22.287], [9.454, 8.526, 23.67], [2.786, 3.296, 18.592], [6.295, 6.663, 20.382], [5.449, 8.519, 22.091], [8.308, 3.273, 24.104], [9.456, 1.526, 23.669], [5.494, 6.772, 24.051], [5.749, 3.142, 16.74], [0.198, 5.028, 22.079], [5.242, 1.417, 19.811], [9.039, 5.251, 18.949], [1.142, 2.008, 18.238], [0.251, 3.279, 24.036], [5.561, 8.485, 19.863], [6.704, 3.235, 20.508], [4.197, 5.027, 23.672], [5.493, 10.276, 24.041], [0.237, 5.017, 19.98], [3.869, 7.621, 19.157], [2.732, 1.527, 22.274], [9.625, 3.292, 20.376], [4.197, 8.526, 23.672], [3.868, 5.086, 18.57], [9.394, 3.248, 17.357], [0.304, 1.592, 19.999], [2.728, 5.032, 22.276], [0.25, 6.777, 24.037], [9.143, 5.439, 16.933], [0.203, 1.533, 22.078], [4.198, 1.526, 23.671], [6.752, 1.612, 18.407], [4.117, 10.104, 19.913], [7.98, 1.526, 22.284], [7.903, 10.241, 18.315], [3.051, 3.278, 24.087], [3.051, 6.78, 24.092], [5.419, 8.404, 11.188], [9.073, 1.145, 19.216], [3.717, 5.674, 13.421], [2.676, 4.288, 11.481], [1.462, 3.872, 11.919], [7.577, 5.122, 14.513], [7.671, 4.505, 15.753], [0.751, 4.553, 12.902], [6.617, 8.547, 18.116], [1.132, 10.09, 14.071], [7.404, 0.865, 15.391], [4.774, 4.473, 15.739], [4.348, 2.148, 17.909], [7.827, 10.559, 16.415], [5.212, 8.163, 12.422], [0.535, 2.682, 16.373], [0.585, 10.163, 15.292], [1.675, 8.588, 18.094], [9.557, 9.095, 18.366], [9.833, 2.692, 14.155], [6.77, 7.585, 17.009], [4.725, 6.174, 14.901]]}, "run_times": ["melt and quench of 2 cells with the learned potential PET-MAD, 64 runs (166 atoms): 2,622 to 7,358 s each on 4 vCPUs (AMD EPYC, Intel Xeon).", "r²SCAN relaxation, 128 runs (166 atoms): 108 to 1,376 s each on 16 vCPUs (AMD EPYC, Intel Xeon).", "HSE06 single point, 4 runs (166 atoms): 600 to 848 s each on 16 vCPUs (AMD EPYC, Intel Xeon)."]}